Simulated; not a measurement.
{"formula": "BiScO3", "space_group": "C2/c", "property": "core-level shift in X-ray photoemission", "of": {"line": "Bi 4f", "reference": "bismuth, in space group 166"}, "method": {"name": "r²SCAN without spin–orbit coupling, with a core electron taken out of one atom in a supercell of 60 atoms, and the valence electrons relaxed (ΔSCF). Our own script subtracts the reference crystal's result", "program": "VASP 6.6.1, with our DFT code and pydefect 0.10.1 for a charged supercell's images", "known_error": "In our tests on 16 lines of oxides with a gap, 11 shifts were 0.4 to 1.5 eV above the measured ones, by 1.1 on average, and the others, which were Ti's and those of the narrow-gap Bi₂O₂Se, were up to 0.8 below them."}, "notes": ["The hole leaves the supercell charged. The screening part includes a correction of +0.42 eV for its periodic images, with the electrons' permittivity of 5.0 to 5.5 that our DFT code gives in r²SCAN.", "Counted from the valence band's top, as the known error's measurements of such crystals are too, a shift tells as much of that top as of the atom's charge. Counted from the Fermi level, as most spectra are, the line would lie higher by up to that top's real distance from the conduction band. The top is r²SCAN's, whose error differs between kinds of state, so a small shift between two crystals with unlike tops may be the functional's.", "A positive shift is a higher binding energy than the reference's. The initial-state part is from the level's depth in the ground state, and the screening part is positive where the hole is screened less well than in the reference. Satellites, vibrations and surfaces are left out.", "The level's depth is from the crystal's own cell, and the screening part from two runs of the supercell with the same settings, with the hole and without. There the hole's atom is a species of its own, and the others may have softer PAW files.", "The reference was calculated at its measured structure.", "The remaining notes are on the crystal's structure and ground state.", "With spin–orbit coupling a gap in r²SCAN is usually too narrow, so it needn't be nearer the real one than the gap without."], "caution": "Some of these results are doubtful; see the notes after them.", "values": {"binding_energy_from_the_valence_band_top_eV": 157.03, "binding_energy_shift_eV": 0.03, "initial_state_part_eV": -1.23, "screening_part_eV": 1.26, "counted_from": "the valence band's top", "reference_counted_from": "the Fermi level"}, "structure": {"cell": {"a": 9.889, "b": 5.834, "c": 10.063, "beta": 108.47}, "sites": [["Bi", "8f", 0.1354, 0.1826, 0.6337], ["Sc", "4c", 0.25, 0.25, 0], ["Sc", "4e", 0, 0.2479, 0.25], ["O", "8f", 0.0809, 0.182, 0.082], ["O", "8f", 0.1474, 0.0317, 0.8344], ["O", "8f", 0.1602, 0.4642, 0.3673]], "relaxed_in": "r²SCAN", "starting_structure": "a calculated one from the Materials Project"}, "ground_state": {"method": "r²SCAN", "program": "our DFT code", "energy_above_hull_meV_per_atom": 25, "magnetic_order": "none"}, "notes_on_the_results": {"notes": ["In the supercell of the reference, bismuth, the hole raises the Fermi level by 0.3 eV, so these energies may all be too low by up to that much.", "The remaining notes are on the crystal's structure and ground state.", "The crystal's relaxation began in space group Cc with 20 atoms in the primitive cell, and ended within 0.03 Å of the higher symmetry of space group C2/c.", "Without spin–orbit coupling, a wide gap in r²SCAN of an oxide of Bi is typically within about 10% of the measured edge of absorption."]}, "run_times": {"this_property": ["Our DFT code, r²SCAN DFPT permittivity and Born charges with their ground state (20 atoms, 32 k-points, 32-point k-mesh for the density and further k-points of its own for the field's response): 78 s on 16 vCPUs (Intel Xeon).", "pydefect, image-charge correction: 2 s on 4 vCPUs (AMD EPYC).", "Its runs, timed or not, include those on its reference."]}}